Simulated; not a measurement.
{"formula": "AgScTe2", "space_group": "P-3m1", "property": "lattice thermal conductivity", "of": {"temperature_K": 600}, "method": {"name": "the phonons' Boltzmann equation with three-phonon, four-phonon and isotope scattering, and wave-like tunnelling between branches, on forces from r²SCAN+rVV10", "program": "The DFT code, phono3py 4.13 and FourPhonon 1.3, with our own scripts for the force constants", "known_error": "In our tests near 300 K, some in PBEsol, crystals that were too anharmonic for this method or had imaginary modes came out at 0.3 to 4 times the measured value."}, "notes": ["The crystal is taken as perfectly ordered, and any mixing of its elements on one kind of site, as in a solid solution, would usually lower the conductivity, and greatly if their masses differ widely.", "Wavevectors q are in the reciprocal axes of the conventional cell.", "The values leave out spin–orbit coupling.", "The remaining notes are on the crystal's structure and ground state.", "r²SCAN+rVV10 puts Cu's and Ag's filled d levels too high, so such a compound's gap is typically 0.6 to 1.1 eV too narrow, and can close.", "With spin–orbit coupling a gap in r²SCAN+rVV10 is usually too narrow, so it needn't be nearer the real one than the gap without."], "caution": "Some of these results are doubtful; see the notes after them.", "values": {"conductivity_W_per_m_K": null}, "structure": {"cell": {"a": 4.185, "c": 6.857}, "sites": [["Ag", "1a", 0, 0, 0], ["Sc", "1b", 0, 0, 0.5], ["Te", "2d", "1/3", "2/3", 0.2563]], "relaxed_in": "r²SCAN+rVV10", "starting_structure": "a calculated one from the Alexandria database"}, "ground_state": {"method": "r²SCAN+rVV10", "program": "dft", "energy_above_hull_meV_per_atom": 4, "magnetic_order": "none"}, "notes_on_the_results": {"notes": ["The conductivity isn't settled, since in displacements as large as thermal motion's at 600 K the cubic forces are 31.9% of the harmonic ones, and we trust force constants of the lattice at rest only up to 30%. The fitted force constants give no imaginary phonon.", "Its phonons' widths are on average 18.1% of their frequencies, counting none as over 100%, where we trust this perturbation theory only up to 8%. Without four-phonon scattering, whose calculated rates are unsure once they are so high, the mean width would be 10.3%. The solution itself came to 0.53 W/(m K), as a mean over directions. That and the figures below may be far off, and count as no values. In our tests, crystals that were too anharmonic mostly came out at 0.4 to 0.9 times their measured conductivities, but CuI at 4 times. The force constants were fitted to the forces in 108 randomly displaced supercells, with Born charges found by perturbation theory with r²SCAN.", "By direction, the solution came to 0.59 W/(m K) in the plane of a and b, and 0.43 along c.", "The heat capacity is 1.58 MJ/(m³ K). In displacements as large as classical thermal motion's, the cubic forces are 32% of the harmonic ones. The strongest bonds set that figure, which says little of a loosely held atom. Over all the modes, most of which carry little heat, the phonons' widths are on average 18.1% of their frequencies, and would be 10.3% without four-phonon scattering. Four-phonon collisions make 36% of the scattering of those that carry the heat.", "Half of the heat is carried by phonons below 50 cm⁻¹, and nine tenths below 196, in a spectrum that reaches 252 and whose widest gap runs from 140 to 157. Half is carried by free paths of over 1.0 nm, in modes that hold 3.2% of the heat capacity. Half is carried by phonons that are faster than 1.8 km/s, and half by those that live longer than 0.52 ps. These medians follow whichever modes still carry the heat, so more scattering can raise them.", "By frequency, in steps of 25 cm⁻¹ from zero, the shares of the heat are 34, 16, 8, 12, 5, 1, 2, 12 and 7%, with 2% above 225. By branch, counted from the lowest at each wavevector, the first 6 carry 14, 18, 21, 8, 7 and 4%, and the other 6 together 29%.", "These are the 8 modes with the largest shares of the heat on this mesh of 3,971 wavevectors, each with its number of equivalent wavevectors, its frequency, speed and lifetime, and their joint share: branch 3 at q = (1/19, 0, 0), ×6, 18 cm⁻¹, 3.6 km/s, 20 ps, 8.1%; branch 2 at q = (1/19, 0, 0), ×6, 9 cm⁻¹, 1.9 km/s, 40 ps, 4.3%; branch 3 at q = (0, 0, 1/11), ×2, 16 cm⁻¹, 3.7 km/s, 24 ps, 3.3%; branch 1 at q = (0, 1/19, 1/11), ×6, 12 cm⁻¹, 1.8 km/s, 35 ps, 2.9%; branch 2 at q = (1/19, 0, 1/11), ×6, 12 cm⁻¹, 1.8 km/s, 30 ps, 2.5%; branch 3 at q = (1/19, 0, 1/11), ×6, 24 cm⁻¹, 3.6 km/s, 4.0 ps, 1.4%; branch 3 at q = (0, 1/19, 1/11), ×6, 24 cm⁻¹, 3.6 km/s, 3.7 ps, 1.3%; branch 3 at q = (1/19, 1/19, 0), ×6, 30 cm⁻¹, 3.3 km/s, 3.5 ps, 0.9%. The modes nearest Γ also stand for the longer waves that the mesh misses, so their shares, and those of the lowest frequencies, depend on the mesh. The four-phonon rates are sampled at random, so the lifetime and share of a mode that is scattered mostly that way can be far off.", "It would be 42% higher without four-phonon scattering, the same with one isotope of each element, and 1% higher by relaxation times. Tunnelling between modes gives 34% of it, or 0.18 W/(m K), which is left out of the shares of the heat above. Our own correction for the longest sound waves, which phono3py's mesh samples poorly, gives 7% of the conductivity. In grains of 100 nm, whose walls scatter every phonon, it is 0.49 W/(m K), or 92% as much. That includes 0.18 W/(m K) of tunnelling, which was calculated again with the walls' scattering added to the modes' widths. Of the heat in those grains, tunnelling aside, half is carried below 71 cm⁻¹ and nine tenths below 200, and the lowest three branches carry 45%. With tunnelling, the conductivity within such a grain is 0.54 W/(m K) along a, 0.54 along b and 0.39 along c. Tunnelling isn't calculated again for the mean values without four-phonon scattering and with one isotope of each element, but is held at 0.18 W/(m K).", "By the fitted force constants, the lowest optical mode at Γ is 60 cm⁻¹, moving the atoms mostly perpendicular to c, with 73% of its kinetic energy on Ag and 20% on Te; and the lowest mode of the waves that double the cell, at M, is 37 cm⁻¹, moving the atoms mostly perpendicular to c, with 75% of its kinetic energy on Ag and 21% on Te. Under 40 cm⁻¹ the fit can be off by tens of cm⁻¹, and can hide a weak instability. A mode can be low because its atoms are heavy, so these shares needn't show which atom is held most loosely.", "At 600 K its phonons are strongly damped. Heat then also shifts their frequencies, which is left out, and can change the value by a third or more.", "A separate calculation of its harmonic spectrum, by frozen waves, found no imaginary mode at its own wavevectors."]}, "run_times": {"this_property": ["Drawing of randomly displaced supercells: 1 s on 4 vCPUs (Intel Xeon).", "r²SCAN+rVV10 single point, 108 runs: from 8 s (16 atoms, 36 k-points) to 65 s (32 atoms, 80 k-points) on 16 vCPUs (AMD EPYC), summing to 35 min.", "r²SCAN+rVV10 single point, 4 runs (16 atoms, 3×3×3 k-mesh): 23 s each on 4 vCPUs (AMD EPYC), summing to 92 s.", "r²SCAN DFPT permittivity and Born charges with their ground state (4 atoms, 288 k-points, 972-point k-mesh for the density and further k-points of its own for the field's response): 1.9 min on 4 vCPUs (AMD EPYC).", "phono3py and FourPhonon, phonon Boltzmann transport with three-phonon scattering and randomly sampled four-phonon processes, after a fit of force constants to given forces (4 atoms, 3,971 three-phonon q-points): 5.1 min on 16 vCPUs (AMD EPYC).", "Together these used 11 vCPU-hours."]}}